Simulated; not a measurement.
{"formula": "In5Ga5Bi", "space_group": "P-6m2", "property": "electric field gradients and quadrupole couplings", "method": {"name": "r²SCAN", "program": "dft", "known_error": "In our tests on 74 crystals, 83 quadrupole couplings of various elements lay typically 10% from the measured ones, and within 25% four times in five, though small ones can be far off."}, "notes": ["The gradients are for atoms at rest. Vzz is the tensor's principal value of largest size. A coupling is the size of eQVzz/h, for the isotope's tabulated quadrupole moment Q (Stone, IAEA, INDC(NDS)-0833, 2021, and for Bi arXiv:2503.19488). A site's number counts its element's sites in the structure's order. The gradients are calculated with harder PAW data than usual, which can change the gradients at elements other than Bi by about a tenth.", "Spin–orbit coupling is left out, which can move the gradients at and beside In and Bi. In our tests it moved some heavy elements' by next to nothing, and Bi's in Bi₂Se₃ by over half."], "caution": "Some of these results are doubtful; see the notes after them.", "values": {"sites": {"In1": {"Vzz_1e21_V_per_m2": -19.8, "asymmetry": 0.0, "isotope": "115In", "quadrupole_coupling_size_MHz": 369, "highest_NQR_line_MHz": 61.5}, "In2": {"Vzz_1e21_V_per_m2": -8.79, "asymmetry": 0.0, "isotope": "115In", "quadrupole_coupling_size_MHz": 164, "highest_NQR_line_MHz": 27.4}, "In3": {"Vzz_1e21_V_per_m2": -3.33, "asymmetry": 0.0, "isotope": "115In", "quadrupole_coupling_size_MHz": 62.2, "highest_NQR_line_MHz": 10.4}, "Ga1": {"Vzz_1e21_V_per_m2": -5.5, "asymmetry": 0.0, "isotope": "69Ga", "quadrupole_coupling_size_MHz": 22.7, "highest_NQR_line_MHz": 11.4}, "Ga2": {"Vzz_1e21_V_per_m2": 3.88, "asymmetry": 0.18, "isotope": "69Ga", "quadrupole_coupling_size_MHz": 16.0, "highest_NQR_line_MHz": 8.07}, "Bi": {"Vzz_1e21_V_per_m2": 14.7, "asymmetry": 0.0, "Vzz_axis": "along c (towards a neighbouring In)", "isotope": "209Bi", "quadrupole_coupling_size_MHz": 150, "highest_NQR_line_MHz": 25.0}}}, "structure": {"cell": {"a": 5.745, "c": 9.286}, "sites": [["In", "1a", 0, 0, 0], ["In", "2h", "1/3", "2/3", 0.336], ["In", "2i", "2/3", "1/3", 0.1809], ["Ga", "2g", 0, 0, 0.2932], ["Ga", "3k", 0.8209, 0.1791, 0.5], ["Bi", "1c", "1/3", "2/3", 0]], "relaxed_in": "r²SCAN", "starting_structure": "a calculated one from the Alexandria database"}, "ground_state": {"method": "r²SCAN", "program": "dft", "energy_above_hull_meV_per_atom": 104, "magnetic_order": "none"}, "notes_on_the_results": {"notes": ["At Bi, a coarser mesh of k-points changes the gradient by 19%.", "By Löwdin's projections, Bi's p orbital along the axis of Vzz holds 0.98 electrons, and the two across it 1.06 each on average. These counts move charge from anions to cations, so they compare only between sites with like neighbours, and to about 0.03 electron. In our tests an imbalance of under 0.2 electron followed the gradient poorly.", "At In1, In2, In3, Ga1 and Ga2, a coarser mesh of k-points may change the gradient by up to a quarter, or by 0.04 × 10²¹ V/m² where it is small."]}, "run_times": {"this_property": ["r²SCAN single point with electric field gradients (11 atoms, 847 k-points, 800 eV cutoff): 45 s on 16 vCPUs (AMD EPYC).", "r²SCAN single point with electric field gradients (11 atoms, 486 k-points, 800 eV cutoff): 2.0 min on 4 vCPUs (AMD EPYC).", "r²SCAN single point (11 atoms, 486 k-points): 59 s on 4 vCPUs (AMD EPYC).", "Together these used 24 vCPU-minutes."]}}